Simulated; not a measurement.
{"formula": "BaBAsS4", "space_group": "Pnma", "property": "refractive index and optical absorption", "method": {"name": "r²SCAN+rVV10 by independent particles, moved to HSE06's gap, without excitons, local fields, phonons or spin–orbit coupling", "program": "dft", "known_error": "In our tests on 54 crystals with direct gaps over 1.2 eV, it missed the refractive index measured below the gap by 3% on average, while Abbe numbers were about a quarter too high, and absorption near the edge was often only half the measured."}, "notes": ["The onsets share the error of HSE06's gap. In our tests on 150 semiconductors to which it gave 1 to 4 eV, HSE06 missed the measured gap by 0.3 eV on average, and was up to about 1 eV too narrow in ionic ones.", "Coordinates of k are in the reciprocal axes of the conventional cell.", "The remaining notes are on the crystal's structure and ground state.", "The gap in r²SCAN+rVV10 is typically 20 to 30% too narrow, by our tests."], "structure": {"cell": {"a": 9.589, "b": 6.13, "c": 11.722}, "sites": [["Ba", "4c", 0.0233, 0.25, 0.1697], ["B", "4c", 0.3095, 0.25, 0.955], ["As", "4c", 0.1967, 0.25, 0.524], ["S", "4c", 0.3416, 0.25, 0.1034], ["S", "4c", 0.4139, 0.25, 0.5872], ["S", "8d", 0.214, 0.5002, 0.3731]], "relaxed_in": "r²SCAN+rVV10", "starting_structure": "a guess, made by putting other elements into another crystal's structure, and relaxing or resizing it with learned potentials"}, "values": {"refractive_index_at_long_wavelengths": 2.32, "electronic_permittivity": 5.38, "refractive_index_at_589_nm": 2.45, "refractive_index_at_589_nm_by_polarisation": {"along a": 2.22, "along b": 2.66, "along c": 2.45}, "birefringence_at_long_wavelengths": 0.344, "birefringence_at_589_nm": 0.445, "abbe_number": 13, "onset_of_direct_absorption_at_1_per_μm_eV": 3.51, "onset_above_band_gap_eV": 0.17, "onset_of_direct_absorption_at_10_per_μm_eV": 3.61, "direct_absorption_at_589_nm_per_μm": 0, "efficiency_of_an_ideal_solar_cell_0.5_μm_thick_by_direct_absorption_percent": 1.3}, "ground_state": {"method": "r²SCAN+rVV10", "program": "dft", "energy_above_hull_meV_per_atom": 0, "magnetic_order": "none"}, "notes_on_the_results": {"notes": ["Every transition is moved up by 0.63 eV, which makes the least direct gap 3.35 eV, as in HSE06. That is also its band gap, to within 0.02 eV.", "The transition across r²SCAN+rVV10's least direct gap, at a point near k = (0.39, 0, 0), is forbidden or nearly so: its Kane energy 2|p|²/m is under 0.01 eV. The first transition at that point whose mean Kane energy is 1 eV or more lies 0.74 eV higher.", "The polarisations' onsets lie close together: their spread, from where one reaches 1 per μm to where all do, is 0.04 eV.", "Up to 10 eV, the mean ε₂, smoothed, has peaks of 4.3 at 3.7 eV, 7.3 at 5.0 eV and 7.4 at 7.8 eV."]}, "run_times": {"this_property": ["HSE06 single point with band energies (28 atoms, 16 k-points, bands at 9 k-points): 57 s on 32 vCPUs (AMD EPYC).", "r²SCAN+rVV10 single point with independent-particle optics, 2 runs (28 atoms, 45 k-points): 28 s (1 k-point for the optics, 76 empty bands) and 4.6 min (146 empty bands) on 16 vCPUs (AMD EPYC).", "Together these used 1.9 vCPU-hours."]}}